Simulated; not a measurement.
{"title": "Selective deposition: Mo(CO)₆ [hexacarbonylmolybdenum] on a layer of the inhibitor SiMe₂(nBu)(NMe₂) [butyl(dimethylamino)dimethylsilane] on amorphous Al₂O₃ with 7.2 OH per nm²", "layer": {"each_molecule_binds_by": "SiMe₂(nBu)(NMe₂) + H* → SiC₆H₁₅* + C₂H₇N", "molecules_in_the_full_cell": 3, "molecules_per_nm2": 2.7, "note": "The layer is taken as given here, whether or not it would form and last at a process's temperature."}, "notation": "A star marks what is bound to the surface, and an inhibitor's group is written as its formula in square brackets.", "series": [{"series": "Selective deposition: Mo(CO)₆ [hexacarbonylmolybdenum] on a layer of SiMe₂(nBu)(NMe₂) [butyl(dimethylamino)dimethylsilane] on each surface", "what_changes": "the surface"}, {"series": "Selective deposition: each precursor on a layer of SiMe₂(nBu)(NMe₂) [butyl(dimethylamino)dimethylsilane] on amorphous Al₂O₃ with 7.2 OH per nm²", "what_changes": "the precursor"}, {"series": "Selective deposition: Mo(CO)₆ [hexacarbonylmolybdenum] on a layer of each inhibitor on amorphous Al₂O₃ with 7.2 OH per nm²", "what_changes": "the inhibitor"}], "method": {"slab": "The slab was cut from a glass that the learned potential PET-MAD-S 1.6 quenched from the melt, and that r²SCAN+rVV10 relaxed to zero stress. Its lower part is held, and carries three split water molecules. That potential placed the water, and annealed the slab, and r²SCAN+rVV10 then chose among several forms. Learned potentials proposed the layer's packing. For this record DFT relaxed all but the 52 held atoms of the slab's 174 (Al₃₆Si₃C₁₈H₅₆O₆₁), in a periodic cell of 10.36 by 10.70 Å at 90° (1.11 nm²) that is 32.5 Å high. Those atoms and that height are the full layer's.", "dft": "Plane-wave PAW DFT in our DFT code, with a cutoff of 540 eV (around which the plane waves fade out), the Γ point alone, Gaussian smearing of 0.01 eV and a dipole correction. Each gas is one molecule in a box, at the same cutoff. Structures were converged on r²SCAN+rVV10's own forces, to 0.05 eV/Å, or at worst 0.1, unless a doubt says otherwise, by our optimiser, in which a learned potential only chooses the next point. Each energy is then a single point with a search for lower electronic states, magnetic ones included. The values in HSE06-D3(BJ), optB88-vdW, rev-vdW-DF2 and ωB97M-V are such single points on r²SCAN+rVV10's structures, and not those methods' own minima or saddles. VASP 6.6.1 repeated r²SCAN+rVV10's single points, with its own PAW datasets and a cutoff of 600 eV.", "search": "The structures were proposed by the potential PET-MAD (PET-MAD-S 1.6, learned from r²SCAN without spin), with D3(BJ) added. For binding, the whole precursor was dropped on the layer from up to 32 starts, and the lowest were briefly annealed with the layer. A reaction's own start counts as bound too, unless the potential's way in to it has a hump that would hinder it. A lower start behind such a hump is noted, or listed as a reaction if it binds by over 1.8 eV. Each search's energies count from the lowest, in DFT, of a few forms of the layer alone, among them any lower one that it had itself made. These reactions were searched, unless a note says otherwise: up to three sorts with the face itself, at the roomiest places that the layer leaves, and the likeliest of a few sorts of attack on the inhibitor. For each, the precursor was lowered into the layer from up to 32 starts, held with its bonds half made, and annealed. The lowest structures were climbed to saddles, or scanned along those bonds. Where the top was low, the precursor was also drawn back out by stages, to look for a higher point on its way in. DFT then converged the best path's top and its products, but didn't follow the path between them. A saddle has a negative curvature in DFT along the reacting bonds, and may have soft unstable motions besides. Where none was reached, the top is a structure that springs held, without the springs' energy, which can lie above or below the true saddle. Where the way in has a top too, the values are for the one whose free energy at 500 K is estimated to be higher, and each rate takes whichever is higher by its own method and temperature. One search or more was repeated with springs that keep the face's reacting atoms or the attacked inhibitor in place, as its first path had strayed. That can also bar a real path, such as one that pulls an atom out of the face. A second learned potential also annealed some of the best structures, and its structure is used where DFT found that clearly lower. A lower pose or path, or another reaction altogether, may exist.", "states": "All of these are r²SCAN+rVV10's, unless a key names another method. An atom's number is its place in the cell, and a bonded neighbour is any atom within about 1.3 times the sum of the covalent radii, which at a saddle can be a mere contact. Energies count from the surface before the step, with any arriving gas far away. A slab's gap and edges are those of the whole thin slab at its k-points, surface states and underside included, so they aren't the material's own. The dipole is the whole cell's, and is positive where its positive end is on top. The room above a site is the mean distance to the inhibitors' nearest heavy atom from points 1.5, 3 and 4.5 Å above it, each counted up to 6 Å. Positions are those of the precursor and the atoms that hold it, with the vacuum along +z.", "rates": "Rates are by transition-state theory, from each named method's energies on r²SCAN+rVV10's structures, with a value for each temperature. The spread is the range of the methods' logarithms. rev-vdW-DF2 and optB88-vdW are close kin, so their agreement shows little. Gases are ideal, with their translation, rigid rotation, symmetry number and spin. Estimated vibrations come from a rule of ours, which turns a gas's rigid motions into soft vibrations and is fitted to calculated ones, so their prefactors are only typical ones. On 919 calculated states, most of them outside that fit, it misses the free energy's thermal part by 12% on average (about 13-fold in a rate at 280 °C), and by far more with bulky ligands, so it's shifted to match a like calculated state where there is one. For a bulky precursor that is bonded or reacting on an insulator's layer, that shift instead comes from fits of ours to how tightly its structure is held, made on about 4,000 calculated states. With each face left out in turn, they miss those states' thermal part by 5% on average (about threefold in a rate at 250 °C). They're less sure in the most crowded states, and at a top that is no saddle. Every site is taken to cover 0.2 nm², to match the calculated one, to ignore its neighbours and to trap each molecule that strikes it while it's empty. Desorption follows from that by detailed balance. “At once” marks a constant over kT/h, about 10¹³ s⁻¹, where this theory fails and no spread is given. A reaction's rate is how fast an unreacted site is converted for good, if that were its only reaction. A product can fall back until its by-product leaves, or until a further step uses it up, which is assumed to take a second. Only the time that a site spends unreacted is counted, so a rate can exceed that step's. The rate includes the wait for a molecule, so it can't exceed the collisions, and methods that all reach that limit may still differ on the barrier. Tunnelling, other conformers and a weakly bound molecule's free gliding are left out, so the spread isn't the whole error. These are single steps on an ideal face, and not rates of growth."}, "known_errors": ["This method's transition states missed our check against measurements: r²SCAN+rVV10 put 18 of 19, mostly of small molecules on silicon and metals, lower against the gas than experiments do, and was off by 0.38 eV on average (76% of their mean size, or 3.7 decades in a rate at 250 °C), and rev-vdW-DF2 by 0.30 eV (59%). A second check judged r²SCAN+rVV10's mean errors by pass marks that we fixed beforehand. Its measurements are mostly of small molecules, and its desorptions mostly of weakly bound ones, near 200 K. The 55 free-energy barriers to desorption from metals were 22% off, mostly too high, which passes, but is no better than guessing one value for all (rev-vdW-DF2 was 30% off, mostly too low, and misses). Without Au and Ag r²SCAN+rVV10's error is 32%, which would miss. The 31 on bare oxides and graphite were 18% off, which passes (rev-vdW-DF2 was 29% off, and misses). The 20 prefactors of desorption were 1.5 decades off, mostly too high, which only just passes, but is no better than guessing one value for all. The 16 free-energy barriers to a first reaction on metals were 26% off, mostly too low, which misses (rev-vdW-DF2 was 26% off, mostly too low, and misses). The 14 free-energy barriers to a layer's decomposition on metals were 51% off, mostly too high, which misses, and is no better than guessing one value for all (rev-vdW-DF2 was 50% off, and misses). The worst was four times too high, in a perfect layer that left its fragments no free site, and 3 more layers gave no value. The 10 chances that a precursor reacts at a collision were 4.2 decades off, too high in 8, which misses, and is no better than guessing one value for all (rev-vdW-DF2 was 4.0 decades off, too high in 8, and misses). About half of those references are our estimates from the dose that saturates a face, whereas the calculation is for its best site. The 12 chances that H₂ or CH₄ reacts at a collision with a metal were 1.6 decades off, too high in 12, which passes (rev-vdW-DF2 was 1.0 decades off, too high in 10, and passes). The 43 full layers' densities were 27% off, which misses. On metals the outcome was right for 42 of 43 molecules that react on heating, and 18 of 27 that leave whole, which misses. Another 5 of its slowest cases hadn't ended. No rate was checked for a precursor of Mo, Ru or Hf, on a native oxide, or for any precursor on a layer.", "The layer is one packing in a small periodic cell, on an ideal slab, and a missing molecule repeats in every cell. A real layer has a range of gaps, and boundaries and dirt, and can spread aside to make room. A co-reactant can also change it, as by hydrolysing a silane's remaining ligands. So these numbers don't say whether a real film grows. No barrier in a layer has been checked against a measurement.", "Forty cases on layers were searched again, from another seed and with twice the effort. In r²SCAN+rVV10, 76 bound states moved by 0.06 eV on average (5% of the binding), and three were lower by 0.2 to 0.9 eV. 126 reactions' tops moved by 0.15 eV (13% of their mean distance from the gas's level): 12 were lower by 0.2 to 1.3 eV, and 14 higher by 0.2 to 1.0. So the fastest rate at 250 °C moved over a hundredfold on 17 of 75 faces. Both searches share their potentials and their rules for sites, and can miss the same path.", "Outside the rates, energies are electronic ones, extrapolated to no smearing, with no zero-point, thermal or entropy terms and no spin–orbit coupling. They hold for this slab and coverage, and the slab's size wasn't varied for this case.", "These are calculated steps on ideal slabs, and no forecast of whether or where a film grows, even where the methods agree. A rule that we built on such steps called 22 of 50 published cases of selective deposition rightly (44%), where always saying “no selectivity” gets 25.", "The Al₂O₃ slab isn't in its lowest form. The values here count from the slab as it was prepared, unless they say otherwise."], "doubts": ["This is one patch of 1.1 nm² of one glass, whose sites differ from each other and from other patches'."], "on_the_full_layer": {"the_layer_alone": {"room_above_the_roomiest_site_Å": 3.1, "gap_eV": {"r²SCAN+rVV10": 4.01, "HSE06-D3(BJ)": 4.85}, "band_edges_from_the_vacuum_eV": {"r²SCAN+rVV10": {"highest_filled": -6.3, "lowest_empty": -2.29}, "HSE06-D3(BJ)": {"highest_filled": -6.92, "lowest_empty": -2.06}}, "dipole_e_Å": -0.35}, "binding": {"value": {"quantity": "adsorption energy of the whole precursor, which is negative where it binds", "eV": {"r²SCAN+rVV10": -0.48, "HSE06-D3(BJ)": -0.5, "optB88-vdW": -0.65, "rev-vdW-DF2": -0.39, "r²SCAN+rVV10 in VASP": -0.49}, "agreement": "The slab's 4 methods with dispersion agree on the sign, and span 0.26 eV, or 54% of r²SCAN+rVV10's value."}, "held_by": "no bond or hydrogen bond, going by distances", "shortest_distances_Å": {"its O to an inhibitor's H": 2.51}, "height_of_its_Mo_above_the_undisturbed_layer's_highest_heavy_atom_Å": 0.9, "bader_charge_of_the_bound_molecule_e": -0.03}, "reactions": [{"sort": "loss of its CO to the gas", "equation": "Mo(CO)₆ → Mo(CO)₅* + CO"}], "not_searched": ["No attack on the inhibitor was searched, since none of the usual sorts suits it and this precursor."], "rates": {"celsius": [150, 250, 350], "gas_pressure_Pa": 10, "log10_collisions_with_a_site_per_second": [4.2, 4.2, 4.1], "the_whole_molecule": {"vibrations": "estimated", "entropy_of_adsorption_J_per_mol_K_at_250_C_and_1_bar": -162, "desorption": {"log10_prefactor_per_second_at_250_C": 16.4, "arrhenius_activation_energy_eV_at_250_C": {"r²SCAN+rVV10": 0.37, "optB88-vdW": 0.54, "HSE06-D3(BJ)": 0.39}, "log10_rate_constant_per_second": {"r²SCAN+rVV10": [12.0, 12.9, "at once"], "rev-vdW-DF2": ["at once", "at once", "at once"], "optB88-vdW": [10.0, 11.3, 12.1], "HSE06-D3(BJ)": [11.8, 12.7, "at once"]}}, "log10_share_of_sites_taken_if_it_did_not_react": {"r²SCAN+rVV10": [-7.8, -8.7, -9.3], "rev-vdW-DF2": [-8.9, -9.6, -10.1], "optB88-vdW": [-5.8, -7.1, -8.0], "HSE06-D3(BJ)": [-7.6, -8.6, -9.2], "spread": [3.1, 2.5, 2.1]}}, "reactions": [{"equation": "Mo(CO)₆ → Mo(CO)₅* + CO"}]}}, "on_the_layer_with_one_molecule_missing": {"the_layer_alone": {"room_above_the_roomiest_site_Å": 3.8, "gap_eV": {"r²SCAN+rVV10": 4.06, "HSE06-D3(BJ)": 4.92}, "band_edges_from_the_vacuum_eV": {"r²SCAN+rVV10": {"highest_filled": -6.23, "lowest_empty": -2.17}, "HSE06-D3(BJ)": {"highest_filled": -6.86, "lowest_empty": -1.94}}, "dipole_e_Å": -0.27}, "binding": {"value": {"quantity": "adsorption energy of the whole precursor, which is negative where it binds", "eV": {"r²SCAN+rVV10": -0.58, "HSE06-D3(BJ)": -0.63, "optB88-vdW": -0.76, "rev-vdW-DF2": -0.49, "ωB97M-V": -0.63, "r²SCAN+rVV10 in VASP": -0.58}, "agreement": "The slab's 5 methods with dispersion agree on the sign, and span 0.27 eV, or 47% of r²SCAN+rVV10's value."}, "held_by": "no bond or hydrogen bond, going by distances", "shortest_distances_Å": {"its O to the face's H": 2.33}, "height_of_its_Mo_above_the_undisturbed_layer's_highest_heavy_atom_Å": 1.9, "bader_charge_of_the_bound_molecule_e": -0.03, "notes_on_the_results": {"doubts": ["The search met a form of the layer that lies 0.16 eV below the one that it was given, and its energies count from that.", "The search took the layer to a still lower form. Relaxed alone in r²SCAN+rVV10, it lies 0.08 eV lower for the bound precursor, and that energy counts from it. No barrier to the layer's change was calculated."]}}, "reactions": [{"sort": "loss of its CO to the gas", "equation": "Mo(CO)₆ → Mo(CO)₅* + CO", "outcome": "DFT converged a saddle, which in the learned potential leads from the whole precursor to the products. On the way in between the inhibitors, the potential found no hump that lay above both its own top of the reaction and a level 1.1 eV under the gas.", "values": [{"quantity": "energy of the saddle, from the layer and the gas apart", "eV": {"r²SCAN+rVV10": 1.05, "HSE06-D3(BJ)": 1.2, "optB88-vdW": 1.0, "rev-vdW-DF2": 1.42, "ωB97M-V": 1.08, "r²SCAN+rVV10 in VASP": 1.02}, "agreement": "The slab's 5 methods with dispersion agree on the sign, and span 0.42 eV, or 40% of r²SCAN+rVV10's value."}, {"quantity": "barrier, from the bound precursor to the saddle", "eV": {"r²SCAN+rVV10": 1.63, "HSE06-D3(BJ)": 1.83, "optB88-vdW": 1.75, "rev-vdW-DF2": 1.91, "ωB97M-V": 1.71, "r²SCAN+rVV10 in VASP": 1.61}, "agreement": "The slab's 5 methods with dispersion span 0.28 eV, or 17% of r²SCAN+rVV10's value."}, {"quantity": "reaction energy with all the products on the surface, from the layer and the gas apart", "eV": {"r²SCAN+rVV10": 0.22, "HSE06-D3(BJ)": 0.2, "optB88-vdW": 0.11, "rev-vdW-DF2": 0.56, "ωB97M-V": 0.0, "r²SCAN+rVV10 in VASP": 0.2}, "agreement": "The slab's 5 methods with dispersion span 0.56 eV, or 255% of r²SCAN+rVV10's value."}, {"quantity": "reaction energy with its last product in the gas, from the layer and the gas apart", "eV": {"r²SCAN+rVV10": 0.38, "HSE06-D3(BJ)": 0.37, "optB88-vdW": 0.33, "rev-vdW-DF2": 0.7, "ωB97M-V": 0.17, "r²SCAN+rVV10 in VASP": 0.36}, "agreement": "The slab's 5 methods with dispersion agree on the sign, and span 0.53 eV, or 139% of r²SCAN+rVV10's value."}], "notes": ["HSE06-D3(BJ)'s values are less sure, since the program warned of the reaction's top (dispersion reference change)."], "states": [{"state": "the reaction's top", "energy_eV": 1.05, "lengths_Å": {"Mo154–O103": 2.53, "Mo154–C157": 2.6}, "height_of_its_Mo_above_the_undisturbed_layer's_highest_heavy_atom_Å": -1.2, "other_changes_among_the_surface's_own_bonds": "O69–H107 formed, and O79–H107 parted", "bonded_neighbours_Å": {"O103": "H104 0.97, Al84 1.74, Mo154 2.53", "Mo154": "C163 1.94, C159 1.99, C155 2.02, C161 2.08, C165 2.08, C157 2.60, O103 2.53", "C157": "O158 1.14, Mo154 2.60"}, "bader_charges_e": {"O103": -1.43, "Mo154": 1.54, "C157": 1.08}, "gap_eV": {"r²SCAN+rVV10": 2.39, "HSE06-D3(BJ)": 3.06}, "dipole_e_Å": -0.78}, {"state": "the products on the surface", "energy_eV": 0.22, "lengths_Å": {"Mo154–O103": 2.28, "Mo154–C157": 6.12}, "height_of_its_Mo_above_the_undisturbed_layer's_highest_heavy_atom_Å": -1.3, "other_changes_among_the_surface's_own_bonds": "O69–H107 formed, and O79–H107 parted", "bonded_neighbours_Å": {"O103": "H104 0.97, Al84 1.74, Mo154 2.28", "Mo154": "C163 1.97, C159 1.98, C155 2.04, C165 2.06, C161 2.07, O103 2.28", "C157": "O158 1.13"}, "bader_charges_e": {"O103": -1.44, "Mo154": 1.5, "C157": 1.2}, "gap_eV": {"r²SCAN+rVV10": 2.62, "HSE06-D3(BJ)": 3.22}, "dipole_e_Å": -0.92}, {"state": "the surface without what leaves", "energy_eV": 0.38, "lengths_Å": {"Mo154–O103": 2.28}, "height_of_its_Mo_above_the_undisturbed_layer's_highest_heavy_atom_Å": -1.3, "other_changes_among_the_surface's_own_bonds": "O69–H107 formed, and O79–H107 parted", "bonded_neighbours_Å": {"O103": "H104 0.97, Al84 1.74, Mo154 2.28", "Mo154": "C163 1.97, C159 1.98, C155 2.04, C165 2.06, C161 2.07, O103 2.28"}, "bader_charges_e": {"O103": -1.44, "Mo154": 1.5}, "gap_eV": {"r²SCAN+rVV10": 2.61, "HSE06-D3(BJ)": 3.21}, "dipole_e_Å": -0.92}], "positions_Å": {"the reaction's top": "Al84 7.96 10.69 15.68; O103 8.32 9.60 16.98; H104 8.25 8.65 16.82; Mo154 9.87 9.90 18.96; C155 9.60 9.50 20.93; O156 9.61 9.38 22.07; C157 7.82 8.38 19.47; O158 7.36 7.81 20.34; C159 10.59 8.11 18.48; O160 10.83 7.07 18.05; C161 8.55 11.48 19.22; O162 7.65 12.18 19.35; C163 11.50 10.55 19.79; O164 12.49 10.90 20.26; C165 10.94 10.66 17.35; O166 11.79 11.06 16.69"}, "notes_on_the_results": {"doubts": ["The search met a form of the layer that lies 0.16 eV below the one that it was given, and its energies count from that."]}}], "not_searched": ["No attack on the inhibitor was searched, since none of the usual sorts suits it and this precursor."], "rates": {"celsius": [150, 250, 350], "gas_pressure_Pa": 10, "log10_collisions_with_a_site_per_second": [4.2, 4.2, 4.1], "the_whole_molecule": {"vibrations": "estimated", "entropy_of_adsorption_J_per_mol_K_at_250_C_and_1_bar": -162, "desorption": {"log10_prefactor_per_second_at_250_C": 16.4, "arrhenius_activation_energy_eV_at_250_C": {"r²SCAN+rVV10": 0.47, "rev-vdW-DF2": 0.38, "optB88-vdW": 0.64, "HSE06-D3(BJ)": 0.51, "ωB97M-V": 0.52}, "log10_rate_constant_per_second": {"r²SCAN+rVV10": [10.8, 11.9, 12.6], "rev-vdW-DF2": [11.9, 12.8, "at once"], "optB88-vdW": [8.8, 10.2, 11.2], "HSE06-D3(BJ)": [10.3, 11.5, 12.3], "ωB97M-V": [10.2, 11.4, 12.2], "spread": [3.1, 2.6, null]}}, "log10_share_of_sites_taken_if_it_did_not_react": {"r²SCAN+rVV10": [-6.6, -7.8, -8.5], "rev-vdW-DF2": [-7.7, -8.6, -9.2], "optB88-vdW": [-4.6, -6.1, -7.1], "HSE06-D3(BJ)": [-6.1, -7.3, -8.1], "ωB97M-V": [-6.0, -7.3, -8.1], "spread": [3.1, 2.5, 2.1]}}, "reactions": [{"equation": "Mo(CO)₆ → Mo(CO)₅* + CO", "vibrations": "estimated", "over_its_transition_state_from_the_bound_molecule": {"log10_prefactor_per_second_at_250_C": 10.9, "arrhenius_activation_energy_eV_at_250_C": {"r²SCAN+rVV10": 1.62, "rev-vdW-DF2": 1.9, "optB88-vdW": 1.75, "HSE06-D3(BJ)": 1.82, "ωB97M-V": 1.7}, "log10_rate_constant_per_second": {"r²SCAN+rVV10": [-8.4, -4.7, -2.2], "rev-vdW-DF2": [-11.7, -7.4, -4.5], "optB88-vdW": [-9.9, -5.9, -3.2], "HSE06-D3(BJ)": [-10.8, -6.7, -3.8], "ωB97M-V": [-9.4, -5.5, -2.9], "spread": [3.3, 2.7, 2.3]}}, "log10_reverse_rate_constant_per_second": {"r²SCAN+rVV10": [1.7, 3.6, 4.9], "rev-vdW-DF2": [1.3, 3.3, 4.6], "optB88-vdW": [1.1, 3.1, 4.4], "HSE06-D3(BJ)": [-0.3, 1.9, 3.5], "ωB97M-V": [-1.2, 1.2, 2.9], "spread": [2.9, 2.4, 2.0]}, "desorption_of_its_by_product": "at once", "log10_chance_that_a_colliding_molecule_reacts_before_it_leaves": {"r²SCAN+rVV10": [-19.2, -16.6, -14.8], "rev-vdW-DF2": [-23.7, -20.2, -17.8], "optB88-vdW": [-18.6, -16.1, -14.4], "HSE06-D3(BJ)": [-21.1, -18.1, -16.1], "ωB97M-V": [-19.6, -16.9, -15.0], "spread": [5.1, 4.1, 3.4]}, "log10_rate_per_site_per_second": {"r²SCAN+rVV10": [-15.0, -12.5, -10.7], "rev-vdW-DF2": [-19.5, -16.1, -13.7], "optB88-vdW": [-14.4, -12.0, -10.3], "HSE06-D3(BJ)": [-16.9, -14.0, -12.0], "ωB97M-V": [-15.4, -12.7, -10.9], "spread": [5.1, 4.1, 3.4]}}]}}, "run_times": ["annealing of the layer with the learned potential PET-MAD and D3(BJ), 2 runs (153 to 174 atoms): 1,058 to 1,173 s each on 16 vCPUs (AMD EPYC).", "search for the precursor's poses on the layer with the learned potential PET-MAD and D3(BJ), 2 runs (166 to 187 atoms): 962 to 1,014 s each on 16 vCPUs (AMD EPYC).", "search for the precursor's reaction in the layer with the learned potential PET-MAD and D3(BJ), 3 runs (166 to 187 atoms): 2,952 to 3,573 s each on 16 vCPUs (AMD EPYC).", "r²SCAN+rVV10 relaxation of a molecule in our DFT code, with the learned potential PET-MAD choosing the steps, 2 runs (2 to 13 atoms): 14 to 85 s each on 8 vCPUs (AMD EPYC).", "r²SCAN+rVV10 single point of a molecule in our DFT code, with a search for lower electronic states, 2 runs (2 to 13 atoms): 18 to 46 s each on 8 vCPUs (AMD EPYC).", "r²SCAN+rVV10 relaxation in our DFT code, with the learned potential PET-MAD choosing the steps, 16 runs (153 to 187 atoms): 45 to 255 s each on 16 vCPUs (AMD EPYC, Intel Xeon).", "anneals by molecular dynamics, and relaxations with a learned potential, and not DFT, 3 runs (166 to 187 atoms): 163 to 208 s each on one shared H100.", "r²SCAN+rVV10 single point in our DFT code, with a search for lower electronic states, 10 runs (153 to 187 atoms): 68 to 335 s each on 16 vCPUs (AMD EPYC, Intel Xeon).", "r²SCAN+rVV10 held relaxation in our DFT code, with the learned potential PET-MAD choosing the steps (187 atoms): 194 s on 16 vCPUs (Intel Xeon).", "rev-vdW-DF2 single point in our DFT code, with a search for lower electronic states, 4 runs (153 to 174 atoms): 43 to 95 s each on 16 vCPUs (AMD EPYC, Intel Xeon).", "optB88-vdW single point in our DFT code, with a search for lower electronic states, 4 runs (153 to 174 atoms): 44 to 139 s each on 16 vCPUs (AMD EPYC, Intel Xeon).", "HSE06-D3(BJ) single point in our DFT code, with a search for lower electronic states, 4 runs (153 to 174 atoms): 171 to 512 s each on 16 vCPUs (AMD EPYC, Intel Xeon).", "rev-vdW-DF2 single point of a molecule in our DFT code, with a search for lower electronic states, 2 runs (2 to 13 atoms): 12 to 25 s each on 8 vCPUs (AMD EPYC).", "optB88-vdW single point of a molecule in our DFT code, with a search for lower electronic states, 2 runs (2 to 13 atoms): 10 to 25 s each on 8 vCPUs (AMD EPYC).", "HSE06-D3(BJ) single point of a molecule in our DFT code, with a search for lower electronic states (13 atoms): 9 s on one H200.", "rev-vdW-DF2 single points on 2 structures in our DFT code, with a search for lower electronic states (187 atoms): 111 s on 16 vCPUs (AMD EPYC).", "optB88-vdW single points on 2 structures in our DFT code, with a search for lower electronic states (187 atoms): 296 s on 16 vCPUs (Intel Xeon).", "HSE06-D3(BJ) single points on 2 structures in our DFT code, with a search for lower electronic states (187 atoms): 774 s on 16 vCPUs (Intel Xeon).", "r²SCAN+rVV10 search for a saddle in our DFT code, with the learned potential PET-MAD choosing the steps (166 atoms): 706 s on 16 vCPUs (Intel Xeon).", "ωB97M-V single point in our DFT code, with a search for lower electronic states, 3 runs (153 to 166 atoms): 477 to 2,679 s each on 16 vCPUs (AMD EPYC, Intel Xeon).", "ωB97M-V single point of a molecule in our DFT code, with a search for lower electronic states (13 atoms): 17 s on one H200.", "HSE06-D3(BJ) single point of a molecule in our DFT code, with a search for lower electronic states (2 atoms): 11 s on 8 vCPUs (AMD EPYC).", "ωB97M-V single point of a molecule in our DFT code, with a search for lower electronic states (2 atoms): 28 s on 8 vCPUs (AMD EPYC).", "rev-vdW-DF2 single points on 4 structures in our DFT code, with a search for lower electronic states (166 atoms): 217 s on 16 vCPUs (AMD EPYC).", "optB88-vdW single points on 4 structures in our DFT code, with a search for lower electronic states (166 atoms): 203 s on 16 vCPUs (AMD EPYC).", "HSE06-D3(BJ) single points on 4 structures in our DFT code, with a search for lower electronic states (166 atoms): 1,034 s on 16 vCPUs (AMD EPYC).", "ωB97M-V single points on 4 structures in our DFT code, with a search for lower electronic states (166 atoms): 4,050 s on 16 vCPUs (AMD EPYC)."]}